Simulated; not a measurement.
{"formula": "MnSnVF6", "space_group": "P-31c", "property": "surface energy and band edges", "of": {"face": "(1 0 -1 0)", "termination": "half a plane of Sn2F4, with MnV at 1.59 Å beneath it as cut"}, "method": {"name": "r²SCAN+U (U = 1.7 eV on Mn and 1 eV on V) on a slab, with HSE06 for the band edges that are marked so", "program": "dft", "known_error": "Magnets with a gap are untested, and on ten faces of other crystals ionisation energies were on average 0.8 eV too low in r²SCAN and 0.4 eV off in HSE06, and up to 1.7 and 1.1 too low. No slab in those tests had a U."}, "notes": ["The slab was started in the crystal's magnetic order, and no other was tried at the face.", "The moments are sizes, for each element's outermost atoms, however deep those lie. Each is within a sphere whose radius is about 0.4 of its atom's shortest bond, so a change in that bond at the face changes the value by that alone.", "The cut leaves half of one plane on each side, and a face that ends in a whole plane can have very different values.", "The cut breaks 7.1 Sn–F (2.41 Å), 3.6 Mn–F (2.12 Å) and 3.6 V–F (2.09 Å) bonds per nm², for the two new faces together.", "With a U, the d or f electrons at a face may have several states, and no other was sought.", "The slab is bare and stoichiometric. A learned potential (PET-OMat) chose its cut and starting positions, from which r²SCAN+U relaxed it, with its middle held. A reconstruction may have been missed.", "The values leave out spin–orbit coupling.", "The remaining notes are on the crystal's structure and ground state.", "In our tests on five chlorides and bromides, the gap in r²SCAN with a U was up to 1.5 eV too narrow. We have tested no fluoride, whose gap may be several eV too narrow.", "r²SCAN+U can choose the wrong magnetic order, or give one to a crystal that really has none."], "caution": "The crystal's structure or ground state is in some doubt; see the notes after the results.", "structure": {"cell": {"a": 5.51, "c": 10.173}, "sites": [["Mn", "2c", "1/3", "2/3", 0.25], ["Sn", "2b", 0, 0, 0], ["V", "2d", "2/3", "1/3", 0.25], ["F", "12i", 0.0049, 0.3569, 0.6395]], "relaxed_in": "r²SCAN+U (U = 1.7 eV on Mn and 1 eV on V)", "starting_structure": "a calculated one from the Alexandria database", "slab": {"atoms": 90, "thickness_A": 23.9, "surface_cell": {"a": 5.51, "b": 10.17, "gamma": 90.0}}}, "values": {"surface_energy_J_per_m2": 0.47, "ionisation_energy_eV": 3.94, "electron_affinity_eV": 1.94, "ionisation_energy_hse06_eV": 4.46, "electron_affinity_hse06_eV": 1.55, "gap_at_face_eV": 2.0, "tensile_surface_stress_averaged_over_directions_N_per_m": 0.2, "outer_atoms_move_out_from_slab_middle_A": {"F": {"least": -0.43, "greatest": -0.27}, "Sn": 0.04}, "moment_within_spheres_of_topmost_atoms_μB": {"Mn": 4.08, "V": 2.2}, "their_moment_within_spheres_in_the_crystal_μB": {"Mn": 4.27, "V": 2.28}}, "ground_state": {"method": "r²SCAN+U", "program": "dft", "energy_above_hull_meV_per_atom": 84, "magnetic_order": "ferrimagnetic", "kind_of_order_is_decided_in_this_method": false}, "notes_on_the_results": {"notes": ["Another cut of this face gives 0.35 J/m².", "The remaining notes are on the crystal's structure and ground state.", "The magnetic order is undecided, since the lowest states are too close to rank with confidence.", "The gap depends on the order: in r²SCAN+U and on the same k-points, another state, with opposed spins and no net moment, has a gap that is 0.11 eV wider."]}, "run_times": {"this_property": ["The learned potential PET-OMat, first guess at the structure, which DFT may not use (18 atoms): 8 s on 4 vCPUs (Intel Xeon).", "The learned potential PET-OMat, screening and relaxations of candidate slabs, 4 runs: from 62 s (at most 96 atoms, 1 face) to 7.0 min (at most 96 atoms, 12 faces) on 16 vCPUs (AMD EPYC), summing to 12 min.", "r²SCAN+U relaxation in a fixed cell, 7 runs (6 k-points, spin-polarised, cell with vacuum): from 43 s (54 atoms, 7 steps) to 3.0 min (72 atoms, 15 steps) on 16 vCPUs (AMD EPYC), summing to 13 min.", "r²SCAN+U single point, 11 runs (spin-polarised): from 18 s (54 atoms, 3 k-points, cell with vacuum) to 2.2 min (90 atoms, 8 k-points, cell with vacuum) on 16 vCPUs, summing to 9.9 min.", "r²SCAN+U single point, 2 runs (18 atoms, spin-polarised): 33 s (48 k-points) and 37 s (56 k-points) on 4 vCPUs (Intel Xeon).", "r²SCAN+U single point with band energies, 3 runs (90 atoms, 8 k-points, bands at 22 k-points, spin-polarised, cell with vacuum): 2.2 to 4.9 min each on 16 vCPUs (AMD EPYC), summing to 12 min.", "r²SCAN+U single point with band energies (18 atoms, 32 k-points, bands at 1 k-point, spin-polarised): 23 s on 4 vCPUs (Intel Xeon).", "HSE06 single point with band energies (18 atoms, 32 k-points, bands at 1 k-point, spin-polarised): 60 s on 16 vCPUs (AMD EPYC).", "HSE06 single point, 3 runs (54 atoms, spin-polarised, cell with vacuum): from 2.8 min (3 k-points) to 4.9 min (6 k-points) on 16 vCPUs (AMD EPYC), summing to 11 min.", "Together these used 16 vCPU-hours.", "These runs were for 4 cuts of its faces together."]}}